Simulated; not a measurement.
{"series": "Knocking atoms off Si₀.₅Ge₀.₅(100)-(2×1), with one H on each dimer atom, then modified (added HCl: 6 in the cell, or 4.9 per nm²), along the normal", "what_changes": "the kicked atoms", "about": "These values are gathered from the members' own records, and the series may have further members that aren't given here. A pair of members is compared in the methods that have both. The methods disagree on it if two put it in opposite orders, each by more than any stated margin, and it's otherwise too close to tell if one is within that margin. Signs are counted likewise. A percentage is null where the mean size is within the margin. Agreement between methods doesn't show that they're right.", "quantities": [{"quantity": "the least kick that takes it off, in eV", "methods_and_checks": ["Molecular dynamics in r²SCAN in VASP, on few k-points, with each threshold found to within 3%. Where surfaces are compared, each has one site, chosen for its few bonds to the host, and beside a foreign atom if any is. It needn't be the easiest site. A group's atoms all get the same velocity, and the threshold for a recoil of just one of them could be quite different. A sample was searched again in other functionals. Three thresholds in r²SCAN were checked against electron-beam damage. A threshold's largest part is the energy to free an atom, which was checked by 24 elements' cohesive energies, without zero-point or spin–orbit terms. In r²SCAN those are a mean of 0.36 eV (6%) off, and the differences between elements 0.51 eV (25%), of which 94% have the right sign. The three thresholds meet the marks that were set beforehand, and those differences miss theirs, of 20%. Neither check has a surface of this sort, so it's unchecked."], "members": [{"member": "Cl from atom 76, with 1 bond to Si", "note": "Cl₃Si leaves.", "r²SCAN": 4.11}, {"member": "GeH₂ from atom 69, with 2 bonds to Ge and Si", "r²SCAN": 5.68}, {"member": "H from atom 74, with 1 bond to Ge", "r²SCAN": 3.35}, {"member": "Si from atom 68, with 4 bonds to Cl and Ge", "note": "The search was stopped unfinished, for want of computing time. A kick of 12.58 eV took the Si off, as SiCl₂. The threshold may be much lower. It probably has to squeeze past another atom."}, {"member": "SiCl₃ from atom 68, with 1 bond to Ge", "r²SCAN": 3.82}, {"member": "SiHCl₂ from atom 64, with 1 bond to Ge", "note": "Its own record lists doubts.", "r²SCAN": 2.84}]}, {"quantity": "the frozen removal energy, in eV", "methods_and_checks": ["In VASP, on few k-points. The energy to take the kicked atoms far away with every atom frozen, theirs and the slab's, as single points on the r²SCAN structure. The slab and the free atoms are each neutral, and each the lowest that a few starting spins led to. The other methods start from r²SCAN's electronic states, and only rVV10 has long-range dispersion. Nothing relaxes, so it's more than a desorption energy. It can't be measured."], "members": [{"member": "Cl from atom 76, with 1 bond to Si", "r²SCAN": 4.44, "r²SCAN+rVV10": 4.53, "PBEsol": 4.7, "RPBE": 4.16, "HSE06": 4.44}, {"member": "GeH₂ from atom 69, with 2 bonds to Ge and Si", "r²SCAN": 4.41, "r²SCAN+rVV10": 4.64, "PBEsol": 4.38, "RPBE": 3.5, "HSE06": 4.36}, {"member": "H from atom 74, with 1 bond to Ge", "r²SCAN": 3.25, "r²SCAN+rVV10": 3.27, "PBEsol": 3.25, "RPBE": 3.0, "HSE06": 3.23}, {"member": "Si from atom 68, with 4 bonds to Cl and Ge", "r²SCAN": 12.39, "r²SCAN+rVV10": 12.52, "PBEsol": 12.45, "RPBE": 11.18, "HSE06": 12.65}, {"member": "SiCl₃ from atom 68, with 1 bond to Ge", "r²SCAN": 2.74, "r²SCAN+rVV10": 3.07, "PBEsol": 2.79, "RPBE": 2.15, "HSE06": 2.67}, {"member": "SiHCl₂ from atom 64, with 1 bond to Ge", "note": "Its own record lists doubts.", "r²SCAN": 2.45, "r²SCAN+rVV10": 2.83, "PBEsol": 2.57, "RPBE": 1.61, "HSE06": 2.31}], "agreement": {"margin": 0.1, "all methods": {"on_each_member's_sign": {"agree": 6, "disagree": 0}, "on_each_pair's_order": {"agree": 14, "disagree": 1}}, "r²SCAN+rVV10 against r²SCAN": {"on_each_member's_sign": {"agree": 6, "disagree": 0}, "on_each_pair's_order": {"agree": 14, "disagree": 0, "too_close_to_tell": 1}, "mean_difference": 0.197, "mean_absolute_difference_as_percent_of_the_mean_size": 4.0, "mean_absolute_difference_in_changes_between_members_as_percent_of_their_mean_size": 4.7}, "PBEsol against r²SCAN": {"on_each_member's_sign": {"agree": 6, "disagree": 0}, "on_each_pair's_order": {"agree": 14, "disagree": 0, "too_close_to_tell": 1}, "mean_difference": 0.0767, "mean_absolute_difference_as_percent_of_the_mean_size": 1.8, "mean_absolute_difference_in_changes_between_members_as_percent_of_their_mean_size": 3.3}, "RPBE against r²SCAN": {"on_each_member's_sign": {"agree": 6, "disagree": 0}, "on_each_pair's_order": {"agree": 14, "disagree": 0, "too_close_to_tell": 1}, "mean_difference": -0.68, "mean_absolute_difference_as_percent_of_the_mean_size": 13.7, "mean_absolute_difference_in_changes_between_members_as_percent_of_their_mean_size": 12.4}, "HSE06 against r²SCAN": {"on_each_member's_sign": {"agree": 6, "disagree": 0}, "on_each_pair's_order": {"agree": 14, "disagree": 0, "too_close_to_tell": 1}, "mean_difference": -0.00333, "mean_absolute_difference_as_percent_of_the_mean_size": 1.8, "mean_absolute_difference_in_changes_between_members_as_percent_of_their_mean_size": 4.0}}}]}